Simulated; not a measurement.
{"material": "ScB₁₂ on AlGaN₂(0001)", "family": "contacts to nitride semiconductors", "design": {"semiconductor": "AlGaN2", "face": "(0001)", "contact": "ScB12"}, "name": "ScB₁₂ on AlGaN₂(0001)", "semiconductor": "AlGaN2", "semiconductor_face": "(0001)", "contact": "ScB12", "contact_structure": "relaxed from COD 1511397", "contact_space_group": "Fm-3m", "spin": "none, so any magnetic order is left out", "terminating_element": null, "segregated_element": null, "method": "Periodic cells of alternating semiconductor and contact, each with two interfaces and its own orientation of the contact, which takes the strain. The learned potential PET-MAD chose each cell's endings and arrangement. Our DFT code then relaxed all but the semiconductor's middle in r²SCAN (PAW, 480 eV). A barrier joins r²SCAN's Fermi level to the bulk's HSE06 band edges through the electrostatic potential in that middle, with spin–orbit coupling in the valence edge. It is the named face's, and the interface energy is the mean of that face's and the opposite one's. The interface energy is against the bulk semiconductor and the strained contact, whose strain energy is the learned potential's, at the chemical potentials given, which are in the middle of any range that is left free, and against the pure element for any added atoms. That with no reservoir has each cell at the potentials that favour it least, of those that the two crystals allow with the difference between the two mixed elements held as given. A relaxation has settled once its forces are under 0.12 eV/Å and the next step promises under 0.03 eV, or once they are under 0.35 eV/Å and two steps have gained under 0.03 eV.", "check_against_measurements": {"summary": "This method failed its comparison with measurements on such contacts. Against published electron barriers of 13 contacts on GaN and AlN, it was 1.16 eV off (root mean square), though studies of n-type and p-type layers differ by more than that among themselves. Within one study, the difference between two contacts was 1.00 eV off, which is worse than the 0.42 eV of predicting none. AlGaN₂, BN, most compounds and interface energies are unchecked. That comparison came before the search was made to favour stoichiometric faces, and a rerun of most of its cases was still worse than predicting none. The calculated gaps of GaN and AlN are 3.15 and 5.61 eV, against a measured 3.43 (Liu et al., MRS Proceedings) and 6.02 (Physical Review B 82, 075208, 2010). So these values are this method's, and aren't known to be a real contact's.", "properties": {}}, "notes": ["with one cell, the barrier is that of the arrangement found, and another search could give a different one", "across this face the ordered alloy is a stack of pure planes, and each face is tried with only three of its four endings, so which parent compound's layer the contact meets, and a surplus of up to a plane, needn't be a preference", "on this polar face the barrier is rough, as the potential's slope in the semiconductor's middle is followed in a straight line to the face", "every interface is clean and at 0 K; the search lets the outer 3 to 4 Å of each crystal mix, which for a reactive metal can take up most or all of the contact, as that may be only 11 Å thick", "the search is short and can miss the lowest arrangement, and the barriers have no image lowering or band bending", "the k-mesh is shifted to leave out the zone's centre, so states at a band's very edge aren't sampled; a negative barrier means that the Fermi level lies in the band, and its size is rough", "VASP supplied the band edges' small steps from the k-mesh to the true extrema, and the spin–orbit shift", "the two mixed elements' chemical potentials differ as the energies of formation of AlN and GaN do, or as nearly as the contact allows", "in choosing the cells, any more or less N than a stoichiometric face has was priced at whichever end of the semiconductor's range of chemical potentials favours it least", "AlGaN₂ is an ordered crystal, which stands for the alloy with equal parts", "the search could add or remove outer atoms, so the element that meets the contact needn't be the one that usually ends this face"], "caution": "Some of these results are doubtful; see the notes after them.", "electron_barrier_eV": 0.92, "hole_barrier_eV": 3.26, "hse06_band_gap_eV": 4.18, "interface_energy_J_per_m2": 0.26, "interface_energy_with_no_reservoir_J_per_m2": 0.98, "values_are": "means over the cells", "cells_without_a_result": 0, "barrier_standard_error_eV": 0.27, "barrier_standard_error_is": "from the 0.27 eV by which such a contact's cells usually scatter", "chemical_potentials_against_the_elements_eV": {"Al": -2.6, "Ga": -0.65, "N": -0.65, "Sc": -1.49, "B": -0.12}, "cells": [{"contact_face": "(111)", "contact_strains_percent": [4.1, 4.1], "area_angstrom2": 25.7, "formula": "Al12B39Ga12N27Sc3", "electron_barrier_eV": 0.92, "hole_barrier_eV": 3.26, "interface_energy_J_per_m2": 0.26, "rough_electron_barrier_at_the_opposite_face_eV": 0.87, "k_mesh": [6, 6, 1], "largest_force_eV_per_angstrom": 0.054, "relaxation_settled": true, "thickest_mixed_layer_angstrom": 0.0, "contact_atoms": 42, "contact_atoms_over_3.6_angstrom_from_the_semiconductors": 23, "structure_from_the_learned_potential": {"lattice_angstrom": [[0.0, 5.448, 0.0], [-4.718, -2.724, 0.0], [-1.565, -2.728, 34.985]], "species": ["B", "B", "B", "B", "B", "B", "B", "B", "B", "B", "B", "B", "N", "N", "N", "Ga", "Ga", "Ga", "N", "N", "N", "Al", "Al", "Al", "N", "N", "N", "Ga", "Ga", "Ga", "N", "N", "N", "Al", "Al", "Al", "N", "N", "N", "Ga", "Ga", "Ga", "N", "N", "N", "Al", "Al", "Al", "N", "N", "N", "Ga", "Ga", "Ga", "N", "N", "N", "Al", "Al", "Al", "N", "N", "N", "B", "B", "B", "Sc", "B", "B", "B", "B", "B", "B", "B", "B", "B", "B", "B", "B", "Sc", "B", "B", "B", "B", "B", "B", "B", "B", "B", "B", "B", "B", "Sc"], "cartesian_positions_angstrom": [[-4.042, -0.098, -14.726], [-1.036, 2.023, -14.725], [-4.372, -1.898, -14.712], [-3.018, 0.101, -13.354], [-4.691, 2.556, -13.34], [-1.736, 2.779, -13.342], [-1.506, 0.979, -13.226], [-4.687, 0.81, -13.211], [-3.247, -1.799, -13.204], [-3.776, -0.401, -11.952], [-0.914, 2.375, -11.948], [-0.027, 0.743, -11.946], [-3.226, -0.061, -10.561], [-1.479, 2.684, -10.558], [-0.015, 0.1, -10.556], [-3.146, 1.815, -9.997], [-1.574, -0.909, -9.967], [-4.717, -0.908, -9.635], [-3.145, 1.814, -7.99], [-1.572, -0.909, -7.973], [0.001, 1.815, -7.771], [0.002, 5.415, -7.311], [-1.601, 2.738, -7.311], [-3.118, 0.016, -7.31], [-3.134, 0.009, -5.432], [-0.0, -0.015, -5.433], [-1.588, 2.731, -5.433], [-4.719, -0.908, -4.77], [-1.574, 4.54, -4.744], [-3.146, 1.817, -4.742], [-4.718, -0.908, -2.798], [-1.573, 4.54, -2.798], [-3.145, 1.816, -2.798], [-3.145, 0.0, -2.226], [0.0, 0.0, -2.226], [-1.573, 2.724, -2.226], [-3.145, 0.0, -0.334], [0.0, 0.0, -0.334], [-1.573, 2.724, -0.334], [-4.718, -0.908, 0.334], [-1.573, 4.54, 0.334], [-3.145, 1.816, 0.334], [-4.718, -0.908, 2.3], [-1.573, 4.54, 2.3], [-3.145, 1.816, 2.3], [-3.145, 0.0, 2.872], [0.0, 0.0, 2.872], [-1.573, 2.724, 2.872], [-3.152, 0.019, 4.773], [0.017, -0.003, 4.773], [-1.587, 2.711, 4.773], [-4.719, -0.907, 5.406], [-1.574, 4.541, 5.378], [-3.146, 1.817, 5.472], [-1.572, -0.908, 7.303], [0.0, 1.817, 7.364], [-3.146, 1.816, 7.555], [-0.068, 0.031, 7.95], [-1.514, 2.768, 7.949], [-3.138, -0.073, 7.949], [-0.555, 0.173, 9.799], [-1.152, 3.116, 9.801], [-3.016, -0.562, 9.801], [-0.38, 4.252, 10.358], [-2.423, 3.651, 10.361], [-1.922, 0.275, 10.361], [-4.718, -0.907, 11.155], [-4.133, 1.501, 11.798], [-2.929, 2.825, 11.805], [-2.38, 1.12, 11.805], [-1.611, 2.674, 13.125], [-3.159, 0.045, 13.142], [-0.073, 3.569, 13.239], [-4.666, 2.702, 13.14], [-3.155, -1.736, 13.26], [-1.493, 0.863, 13.255], [-3.707, 0.916, 14.649], [-2.093, 1.788, 14.653], [-3.652, 2.741, 14.663], [-1.574, 4.525, 15.334], [-4.178, -0.015, 16.0], [-1.056, 1.854, 16.009], [-4.221, -1.849, 16.032], [-1.535, 0.846, 17.419], [-3.07, -0.04, 17.389], [0.023, 5.338, 17.466], [0.03, 3.567, 17.503], [-1.629, 2.693, 17.477], [-3.164, 3.576, 17.519], [-0.397, 0.829, 18.887], [-3.669, -0.741, 18.884], [-0.638, 2.644, 18.917], [-3.14, 1.768, 19.562]]}, "structure_relaxed_in_r2scan": {"lattice_angstrom": [[0.0, 5.448, 0.0], [-4.718, -2.724, 0.0], [-1.555, -2.729, 35.004]], "species": ["B", "B", "B", "B", "B", "B", "B", "B", "B", "B", "B", "B", "N", "N", "N", "Ga", "Ga", "Ga", "N", "N", "N", "Al", "Al", "Al", "N", "N", "N", "Ga", "Ga", "Ga", "N", "N", "N", "Al", "Al", "Al", "N", "N", "N", "Ga", "Ga", "Ga", "N", "N", "N", "Al", "Al", "Al", "N", "N", "N", "Ga", "Ga", "Ga", "N", "N", "N", "Al", "Al", "Al", "N", "N", "N", "B", "B", "B", "Sc", "B", "B", "B", "B", "B", "B", "B", "B", "B", "B", "B", "B", "Sc", "B", "B", "B", "B", "B", "B", "B", "B", "B", "B", "B", "B", "Sc"], "cartesian_positions_angstrom": [[-4.064, -0.071, -14.723], [-1.052, 1.983, -14.714], [-4.332, -1.885, -14.714], [-3.04, 0.112, -13.342], [-4.692, 2.573, -13.343], [-1.731, 2.768, -13.329], [-1.511, 0.994, -13.173], [-4.683, 0.809, -13.175], [-3.263, -1.806, -13.16], [-3.777, -0.406, -11.941], [-0.91, 2.382, -11.939], [-0.034, 0.75, -11.942], [-3.223, -0.066, -10.528], [-1.475, 2.689, -10.524], [-0.017, 0.102, -10.528], [-3.145, 1.816, -10.019], [-1.572, -0.908, -9.97], [-4.716, -0.908, -9.629], [-3.145, 1.816, -7.973], [-1.572, -0.908, -7.95], [0.001, 1.816, -7.753], [0.003, 5.413, -7.317], [-1.603, 2.738, -7.317], [-3.116, 0.019, -7.316], [-3.133, 0.008, -5.422], [0.002, -0.015, -5.422], [-1.586, 2.73, -5.422], [-4.718, -0.908, -4.779], [-1.572, 4.54, -4.752], [-3.145, 1.816, -4.749], [-4.718, -0.908, -2.798], [-1.573, 4.54, -2.798], [-3.145, 1.816, -2.798], [-3.145, 0.0, -2.226], [0.0, 0.0, -2.226], [-1.573, 2.724, -2.226], [-3.145, 0.0, -0.334], [0.0, 0.0, -0.334], [-1.573, 2.724, -0.334], [-4.718, -0.908, 0.334], [-1.573, 4.54, 0.334], [-3.145, 1.816, 0.334], [-4.718, -0.908, 2.3], [-1.573, 4.54, 2.3], [-3.145, 1.816, 2.3], [-3.145, 0.0, 2.872], [0.0, 0.0, 2.872], [-1.573, 2.724, 2.872], [-3.151, 0.018, 4.766], [0.019, -0.006, 4.766], [-1.587, 2.708, 4.765], [-4.718, -0.909, 5.412], [-1.573, 4.538, 5.385], [-3.146, 1.814, 5.489], [-1.572, -0.911, 7.296], [-0.001, 1.813, 7.354], [-3.145, 1.812, 7.556], [-0.076, 0.028, 7.97], [-1.509, 2.772, 7.971], [-3.134, -0.086, 7.97], [-0.573, 0.181, 9.804], [-1.13, 3.123, 9.807], [-3.019, -0.594, 9.804], [-0.35, 4.262, 10.376], [-2.425, 3.612, 10.379], [-1.947, 0.284, 10.375], [-4.714, -0.907, 11.183], [-4.128, 1.511, 11.818], [-2.919, 2.816, 11.825], [-2.392, 1.106, 11.819], [-1.612, 2.673, 13.154], [-3.156, 0.065, 13.146], [-0.076, 3.571, 13.255], [-4.633, 2.709, 13.14], [-3.139, -1.712, 13.258], [-1.471, 0.866, 13.249], [-3.723, 0.925, 14.662], [-2.076, 1.75, 14.666], [-3.61, 2.764, 14.665], [-1.57, 4.532, 15.392], [-4.184, -0.001, 16.011], [-1.057, 1.806, 16.016], [-4.175, -1.833, 16.013], [-1.58, 0.881, 17.46], [-3.114, 0.006, 17.45], [-0.01, 5.392, 17.438], [-0.013, 3.626, 17.458], [-1.614, 2.716, 17.473], [-3.151, 3.609, 17.494], [-0.446, 0.857, 18.902], [-3.648, -0.825, 18.917], [-0.581, 2.699, 18.915], [-3.155, 1.779, 19.447]]}}], "notes_on_the_results": {"notes": ["in cell 1 the two interfaces together hold much more N than the semiconductor's formula gives, as the search could add and remove atoms; a real contact with less N to draw on could have another barrier", "the search could add or remove atoms at the chemical potentials given, as if from a reservoir, and the interface energy includes what that gained; had the two crystals been their only source, with pure elements left over or the alloy's proportions shifted, the same cells would give 0.98 J/m², or less if those elements reacted in turn"]}, "run_times": ["structure search with the learned potential PET-MAD (93 atoms): 578 s on 16 vCPUs (AMD EPYC).", "r²SCAN relaxation in our DFT code (93 atoms): 131 s on 16 vCPUs (Intel Xeon).", "r²SCAN single point in our DFT code (93 atoms): 207 s on 16 vCPUs (AMD EPYC)."]}